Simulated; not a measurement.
{"formula": "RbAg2AsCl8", "space_group": "P-1", "property": "electric field gradients and quadrupole couplings", "method": {"name": "r²SCAN+rVV10", "program": "dft", "known_error": "In our tests on 74 crystals, 83 quadrupole couplings of various elements lay typically 10% from the measured ones, and within 25% four times in five, though small ones can be far off."}, "notes": ["The gradients are for atoms at rest. Vzz is the tensor's principal value of largest size. A coupling is the size of eQVzz/h, for the isotope's tabulated quadrupole moment Q (Stone, IAEA, INDC(NDS)-0833, 2021). A site's number counts its element's sites in the structure's order.", "The remaining notes are on the crystal's structure and ground state.", "r²SCAN+rVV10 puts Cu's and Ag's filled d levels too high, so such a compound's gap is typically 1 to 2 eV too narrow, and can close."], "caution": "Some of these results are doubtful; see the notes after them.", "structure": {"cell": {"a": 6.221, "b": 8.135, "c": 6.548, "alpha": 95.71, "beta": 97.46, "gamma": 110.28}, "sites": [["Rb", "1a", 0, 0, 0], ["Ag", "2i", 0.2979, 0.7673, 0.386], ["As", "1e", 0.5, 0.5, 0], ["Cl", "2i", 0.1327, 0.3566, 0.7742], ["Cl", "2i", 0.2681, 0.051, 0.4914], ["Cl", "2i", 0.2916, 0.4637, 0.2919], ["Cl", "2i", 0.4446, 0.7754, -0.0367]], "relaxed_in": "r²SCAN+rVV10", "starting_structure": "a calculated one from the Alexandria database"}, "values": {"sites": {"Rb": {"Vzz_1e21_V_per_m2": 4.3, "asymmetry": 0.37, "isotope": "87Rb", "quadrupole_coupling_size_MHz": 13.9, "highest_NQR_line_MHz": 7.1}, "Ag": {"Vzz_1e21_V_per_m2": -5.34, "asymmetry": 0.33}, "As": {"Vzz_1e21_V_per_m2": 2.83, "asymmetry": 0.57, "isotope": "75As", "quadrupole_coupling_size_MHz": 21.3, "highest_NQR_line_MHz": 11.2}, "Cl1": {"Vzz_1e21_V_per_m2": 30.7, "asymmetry": 0.09, "Vzz_axis": "along its bonds to Ag and As", "isotope": "35Cl", "quadrupole_coupling_size_MHz": 60.6, "highest_NQR_line_MHz": 30.4}, "Cl2": {"Vzz_1e21_V_per_m2": -12.0, "asymmetry": 0.8, "Vzz_axis": "at 89° to its shortest bond (to Ag)", "isotope": "35Cl", "quadrupole_coupling_size_MHz": 23.7, "highest_NQR_line_MHz": 13.1}, "Cl3": {"Vzz_1e21_V_per_m2": -17.0, "asymmetry": 0.8, "Vzz_axis": "at 88° to its shortest bond (to As)", "isotope": "35Cl", "quadrupole_coupling_size_MHz": 33.5, "highest_NQR_line_MHz": 18.5}, "Cl4": {"Vzz_1e21_V_per_m2": 19.0, "asymmetry": 0.18, "Vzz_axis": "towards a neighbouring As", "isotope": "35Cl", "quadrupole_coupling_size_MHz": 37.6, "highest_NQR_line_MHz": 18.9}}}, "ground_state": {"method": "r²SCAN+rVV10", "program": "dft", "energy_above_hull_meV_per_atom": 96, "magnetic_order": "none"}, "notes_on_the_results": {"notes": ["By Löwdin's projections, Cl1's p orbital along the axis of Vzz holds 1.47 electrons, and the two across it 1.95 each on average; Cl3's p orbital along the axis of Vzz holds 1.97 electrons, and the two across it 1.70 each on average; Cl4's p orbital along the axis of Vzz holds 1.58 electrons, and the two across it 1.94 each on average. These counts move charge from anions to cations, so they compare only between sites with like neighbours, and to about 0.03 electron. In our tests such counts followed large changes of a gradient, but not always those of about 10%.", "At Rb, Ag and As, a coarser mesh of k-points may change the gradient by up to a quarter, or by 0.04 × 10²¹ V/m² where it is small.", "Where the asymmetry is near 1, Vzz's sign and axis say little.", "The remaining notes are on the crystal's structure and ground state.", "The crystal's relaxation moved far from the starting structure."]}, "run_times": {"this_property": ["r²SCAN+rVV10 single point with electric field gradients, 2 runs (12 atoms): 29 s (288 k-points) and 75 s (700 k-points) on 16 vCPUs (Intel Xeon).", "r²SCAN+rVV10 single point (12 atoms, 288 k-points): 58 s on 16 vCPUs (Intel Xeon).", "Together these used 43 vCPU-minutes."]}}